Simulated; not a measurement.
{"formula": "La4AsSe3", "space_group": "I4/mmm", "property": "surface energy and work function", "of": {"face": "(1 0 0)", "termination": "La4AsSe3, with La4AsSe3 at 3.05 Å beneath it as cut"}, "method": {"name": "r²SCAN+rVV10 on a slab", "program": "dft", "known_error": "In our r²SCAN tests, work functions were 0.2 eV too low on average and up to 0.7 (37 faces of 16 crystals), and five elements' mean surface energies within 21% of measurement; compounds' are untested."}, "notes": ["The surface stress is rough: in our test on one face of a metal, it went from 0.8 to 1.9 N/m with the mesh and the thickness.", "The cut breaks 8.1 La–Se (3.05 Å) and 2.7 La–As (3.05 Å) bonds per nm², for the two new faces together.", "The slab is bare and stoichiometric. A learned potential (PET-OMat) chose its cut and starting positions, from which r²SCAN+rVV10 relaxed it. A reconstruction may have been missed, and no other thickness was tried."], "structure": {"cell": {"a": 6.103, "c": 12.201}, "sites": [["La", "4c", 0, 0.5, 0], ["La", "4e", 0, 0, 0.2462], ["As", "2a", 0, 0, 0], ["Se", "2b", 0, 0, 0.5], ["Se", "4d", 0, 0.5, 0.25]], "relaxed_in": "r²SCAN+rVV10", "starting_structure": "a calculated one from the Alexandria database", "slab": {"atoms": 32, "thickness_A": 12.2, "surface_cell": {"a": 6.1, "b": 12.2, "gamma": 90.0}}}, "values": {"surface_energy_J_per_m2": 0.76, "work_function_eV": 2.4, "tensile_surface_stress_averaged_over_directions_N_per_m": 1.0, "outer_atoms_move_out_from_slab_middle_A": {"Se": 0.1, "La": -0.15, "As": 0.05}}, "ground_state": {"method": "r²SCAN+rVV10", "program": "dft", "energy_above_hull_meV_per_atom": 2, "magnetic_order": "none"}, "run_times": {"this_property": ["The learned potential PET-OMat, first guess at the structure, which DFT may not use (8 atoms): 7 s on 4 vCPUs (Intel Xeon).", "The learned potential PET-OMat, screening and relaxations of candidate slabs, 3 runs (at most 112 atoms): from 20 s (1 face) to 96 s (12 faces) on 16 vCPUs, summing to 2.8 min.", "r²SCAN+rVV10 relaxation in a fixed cell, 4 runs (cell with vacuum): from 30 s (24 atoms, 36 k-points, 5 steps) to 76 s (48 atoms, 18 k-points, 5 steps) on 16 vCPUs (AMD EPYC), summing to 3.1 min.", "r²SCAN+rVV10 single point, 8 runs: from 18 s (8 atoms, 972 k-points) to 84 s (8 atoms, 990 k-points) on 16 vCPUs (AMD EPYC), summing to 5.9 min.", "Together these used 3.2 vCPU-hours.", "These runs were for 4 cuts of its faces together."]}}